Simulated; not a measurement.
{"formula": "Sr6Y2Ga4O15", "space_group": "C2", "property": "point defect", "of": {"defect": "F on O's site", "site": ["O", "4c", 0.0738, 0.6372, 0.6862]}, "method": {"name": "HSE06 supercell at one k-point, with the atoms held where r²SCAN left them after a search in PBEsol, and corrected for its size", "program": "VASP 6.6.1, with our DFT code for the band gap and the permittivities, and pydefect 0.10.1 for the correction"}, "notes": ["Only the nearest neighbours are listed, so longer bonds may be left out.", "The remaining notes are on the crystal's structure and ground state.", "The gap in r²SCAN is typically 20 to 30% too narrow, by our tests."], "caution": "Some of these results are doubtful; see the notes after them.", "structure": {"cell": {"a": 17.705, "b": 5.808, "c": 7.825, "beta": 90.61}, "sites": [["Sr", "2a", 0, 0, 0], ["Sr", "2b", 0, 0.9406, 0.5], ["Sr", "4c", 0.1581, 0.5839, 0.97], ["Sr", "4c", 0.1764, 0.562, 0.503], ["Y", "4c", 0.1569, 0.0553, 0.2458], ["Ga", "4c", 0.0124, 0.51, 0.2348], ["Ga", "4c", 0.1898, 0.0695, 0.7585], ["O", "2a", 0, 0.5402, 0], ["O", "4c", 0.0404, 0.2116, 0.2696], ["O", "4c", 0.0738, 0.6372, 0.6862], ["O", "4c", 0.0919, 0.718, 0.2659], ["O", "4c", 0.1356, 0.0378, 0.9558], ["O", "4c", 0.1631, 0.0563, 0.5302], ["O", "4c", 0.2331, 0.3515, 0.2222], ["O", "4c", 0.2378, 0.3517, 0.7705]], "relaxed_in": "r²SCAN", "starting_structure": "a guess, made by putting other elements into another crystal's structure, and relaxing or resizing it with learned potentials"}, "values": {"host_band_gap_eV": 5.23, "stable_charges": [1, -1], "transition_levels": [{"charges": "+1/-1", "above_valence_band_eV": 4.19, "below_conduction_band_eV": 1.04}]}, "ground_state": {"method": "r²SCAN", "program": "our DFT code", "energy_above_hull_meV_per_atom": 0, "magnetic_order": "none"}, "notes_on_the_results": {"notes": ["Charges from +1 to −1 were calculated, in a supercell of 81 atoms whose images lie 9.7 Å apart. There, at one mean-value k-point, away from Γ, VASP relaxed twelve defect structures with PBEsol, and then, with r²SCAN, the best at each charge that the defect held. A relaxation stops, often at its first step in the second functional, once it is predicted to gain under 4 meV more in the first or 8 meV in the second, and that gain is counted. One that runs out of steps may have up to 50 meV left. The size correction (after Kumagai and Oba) uses a static permittivity of 14 to 26 by axis. Of three sites it is on the one that is lowest at a charge of +1, by 0.49 and 0.72 eV in PBEsol. Its other charges were started only there, and on another site its levels may differ. Of the eight sites that O has, only three were calculated.", "VASP then ran HSE06 on four of the defect's structures and on the perfect cell, with the atoms held. Those are the states that were stable in r²SCAN or might become so, and the hybrid hasn't tested any other charge. The valence-band top is the perfect cell's highest level, moved by r²SCAN's step from its k-point to the true top, and the gap of 5.2 eV is HSE06's by our DFT code.", "As the Fermi level rises through the gap, the defect's charge goes from +1 to −1. (+1/−1) lies 4.19 eV above the valence-band top and 1.04 eV below the conduction-band bottom. It takes more than one electron at once (negative U), and there the charge 0 lies 0.55 eV higher.", "Counting from the valence-band top, the study from r²SCAN's energies, in the same gap, has (+1/−1) at 4.08 eV.", "At a charge of +1, it has 1 Ga at 1.88 Å and 2 Sr at 2.42 to 2.57 Å, where O had 1 Ga at 1.81 Å and 3 Sr at 2.37 to 2.68 Å (of which 1 Sr is now 3.73 Å away), and lies 0.7 Å off the site, and one O atom has moved 0.7 Å towards the defect's site. At a charge of −1, it has 2 Ga at 2.05 to 2.70 Å and 4 Sr at 2.60 to 2.95 Å, where O had 1 Ga at 1.81 Å and 3 Sr at 2.37 to 2.68 Å, and lies 1.2 Å off the site.", "HSE06 often makes so wide a gap too narrow, by a few tenths of an eV or, in the widest, by over 2 eV, so levels may lie further from one edge or both than is given, and one just inside the true gap may be missed."], "on_the_method": {"known_error": "Twenty donors' levels were 0.13 eV from measured ones on average, but the eight deeper than 0.1 eV were 0.3 off and the worst 1.2."}}, "run_times": {"this_property": ["Our DFT code, r²SCAN single point (27 atoms, 24 k-points): 29 s on 4 vCPUs (AMD EPYC).", "Our DFT code, HSE06 single point with band energies (27 atoms, 15 k-points, bands at 2 k-points): 1.8 min on 16 vCPUs (AMD EPYC).", "Our DFT code, r²SCAN single point with band energies (27 atoms, 50 k-points, bands at 4 k-points): 13 s on 16 vCPUs (AMD EPYC).", "Our DFT code, r²SCAN DFPT Γ-point phonons, permittivity and Born charges with their ground state (27 atoms, 24 k-points, further k-points of its own for the field's response): 2.1 min on 16 vCPUs (AMD EPYC).", "pydefect, finite-size charge corrections, 16 runs: 2 to 4 s each on 4 vCPUs, summing to 39 s.", "Its runs, timed or not, include those on the perfect crystal, and the semilocal search for the defect's structures."]}}